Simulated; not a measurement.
{"formula": "KSc3Cr2O8(OH)6", "space_group": "R-3m", "property": "electric field gradients and quadrupole couplings", "method": {"name": "r²SCAN", "program": "dft", "known_error": "In our tests on 74 crystals, 83 quadrupole couplings of various elements lay typically 10% from the measured ones, and within 25% four times in five, though small ones can be far off."}, "notes": ["The gradients are for atoms at rest. Vzz is the tensor's principal value of largest size. A coupling is the size of eQVzz/h, for the isotope's tabulated quadrupole moment Q (Stone, IAEA, INDC(NDS)-0833, 2021). A site's number counts its element's sites in the structure's order.", "Our tests had no ²H. Where water or a CH₃, NH₃ or NH₄ group turns, a measured coupling is an average, and can be far smaller.", "The remaining notes are on the crystal's structure and ground state.", "In a chromate or an alkali metal's vanadate, the gap in r²SCAN can be too wide, as four were by 15 to 23% in our tests."], "structure": {"cell": {"a": 7.752, "c": 17.511}, "sites": [["K", "3a", 0, 0, 0], ["Sc", "9d", 0.5, 0, 0.5], ["Cr", "6c", 0, 0, 0.3151], ["O", "6c", 0, 0, 0.4075], ["O", "18h", 0.1148, 0.8852, 0.7183], ["O", "18h", 0.127, 0.873, 0.1364], ["H", "18h", 0.1391, 0.8609, 0.5511]], "relaxed_in": "r²SCAN", "starting_structure": "a calculated one from the Open Quantum Materials Database"}, "values": {"sites": {"K": {"Vzz_1e21_V_per_m2": -1.23, "asymmetry": 0.0, "isotope": "39K", "quadrupole_coupling_size_MHz": 1.8, "highest_NQR_line_MHz": 0.9}, "Sc": {"Vzz_1e21_V_per_m2": 3.4, "asymmetry": 0.24, "Vzz_axis": "at 82° to its shortest bond (to O)", "isotope": "45Sc", "quadrupole_coupling_size_MHz": 18.1, "highest_NQR_line_MHz": 3.85}, "Cr": {"Vzz_1e21_V_per_m2": -1.43, "asymmetry": 0.0, "isotope": "53Cr", "quadrupole_coupling_size_MHz": 5.2, "highest_NQR_line_MHz": 2.6}, "O1": {"Vzz_1e21_V_per_m2": 2.81, "asymmetry": 0.0, "isotope": "17O", "quadrupole_coupling_size_MHz": 1.74, "highest_NQR_line_MHz": 0.522}, "O2": {"Vzz_1e21_V_per_m2": 3.66, "asymmetry": 0.3, "isotope": "17O", "quadrupole_coupling_size_MHz": 2.26, "highest_NQR_line_MHz": 0.668}, "O3": {"Vzz_1e21_V_per_m2": 11.6, "asymmetry": 0.21, "isotope": "17O", "quadrupole_coupling_size_MHz": 7.17, "highest_NQR_line_MHz": 2.13}, "H": {"Vzz_1e21_V_per_m2": 3.94, "asymmetry": 0.04, "isotope": "2H", "quadrupole_coupling_size_MHz": 0.273, "highest_NQR_line_MHz": 0.207}}}, "ground_state": {"method": "r²SCAN", "program": "dft", "energy_above_hull_meV_per_atom": 0, "magnetic_order": "none"}, "run_times": {"this_property": ["r²SCAN single point with electric field gradients (26 atoms, 5×5×5 k-mesh): 22 s on 4 vCPUs (Intel Xeon)."]}}